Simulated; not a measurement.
{"film": "amorphous Ga–Zn oxide (Ga:Zn = 1:1)", "defect": "an oxygen vacancy", "method": "Plane-wave PAW DFT in VASP 6.6.1, with the potentials In_d, Ga_d_GW, Zn, O and H, at 450 eV, in a periodic amorphous cell of about 72 metal atoms, made self-consistent at the one k-point (¼, ¼, ¼). Each run begins with a rough one in PBEsol, which in a charged cell gives a BRMIX warning, as it starts from neutral atoms. Every run is a single point at a structure that r²SCAN relaxed in our DFT code, in a cell that a learned potential had quenched. A defect's structure is a minimum from a search about one site. It needn't be the lowest there, nor its charge the stable one. The cell has one defect for about 100 O, and a uniform background cancels any charge. Its O are matched to the perfect film's by the least movement, which also names any vacant site, and a distance from the defect is from the nearest of that site and its H. r²SCAN and LAK are meta-GGAs, and HSE06 is a screened hybrid. A shift is a core electron's binding energy, as XPS sees it, less its element's mean in the perfect cell. An initial-state shift has no hole, and is that of the depth of r²SCAN's 1s level, for the metals too. A shift with the hole comes from the cost in total energy of taking an electron from one atom's O 1s, In 3d, Ga 2p or Zn 2p shell and out of the cell, while the valence electrons relax, without spin, and the atoms and the other core electrons are held. That cost less the 1s level's depth is set against its mean over eight O, or two atoms of that metal, drawn at random from the perfect cell, and the difference is added to the initial-state shift. A defect's cell is aligned with the perfect one on the levels of the half of the atoms that lie furthest from the defect. The atoms described are any hydroxyl's O, the nearest metal to any H on metal and, where electrons are trapped, the nearby metal or pair of metals whose spheres gain most s electrons in r²SCAN. Beside an H, those must also match the metals that hold the electrons in our DFT code. If that leaves no O or no metal, the most changed one is added, which is that within 4 Å whose 1s level the defect moves most, up or down. In, Ga and Zn count as bonded to O within 2.65, 2.35 and 2.5 Å, and to H within 2.45, 2.2 and 2.25, and H to O within 1.3.", "film's_making": "The film is modelled by 8 cubic, periodic and stoichiometric cells of 162 atoms, with no surface and no hydrogen of their own. A learned potential cooled each from a melt, at 10 K/ps from 1,900 to 700 K, at no pressure. r²SCAN relaxed the cells to zero pressure, though a cube keeps a shear stress of about 1 GPa, and aged them: it put a vacancy (neutral, and +2) or a proton at each O, or a hydride beside each metal atom, relaxed, undid that and relaxed again, and kept any form that was over 0.04 eV lower with no O–O or metal–metal bond. A wider search can still find lower ones. A sputtered or ALD film isn't made so, and its structure may differ.", "known_errors": "An initial-state shift can have the wrong sign beside a defect: in our first 450 or so defects, r²SCAN's hole added 0.4 to 1.0 eV at a hydroxyl, and took 0.3 to 1.0 eV from a metal with trapped electrons, 0.2 ± 0.1 from a hydride's metal and 0.1 ± 0.2 from an O beside a vacancy. Beside a charged defect that was alone, with no free carriers, the shifts would be roughly 0.2 eV higher for each positive charge and lower for each negative one, which can be 100% of them, and that isn't added. The few drawn atoms leave the zero of the shifts with a hole unsure by about 0.04 eV, or 8% of a shift of 0.5 eV. In five defects' cells, a cutoff of 600 eV or four k-points moved r²SCAN's shifts by at most 0.01 eV, or 2% of their mean size. Between gases, such shifts were within about 5% of those of PySCF with all electrons, though each metal had only two or three gases. No larger cell was tried, and no second code has repeated a film.", "lab_check": "Against hydroxyls' measured O 1s shifts in eight crystalline hydroxides and oxyhydroxides, r²SCAN's were 14% (0.16 eV) off on average, mostly too small, which passes our bar of 25%. LAK's and HSE06's were 12% off. In amorphous InGaZnO₄, ZnGa₂O₄ and ZnAl₂O₄, seven separations of O 1s from a metal's line, less the same in that metal's own oxide, were 92% (0.23 eV) off in r²SCAN, which misses that bar, though the sources themselves scatter by 0.1 to 0.3 eV. The shifts of metal–metal bonds in GaSe and InSe had the right sign and were 33% too small, but are too few for a test. No shift at a vacancy or a hydride was checked.", "series": "XPS shifts: oxygen vacancies in amorphous Ga–Zn oxide (Ga:Zn = 1:1)", "cell": {"name": "cell 6, site 107", "atoms_with_no_defect": "Ga36 Zn36 O90", "side_Å": 12.66, "film's_density_g/cm³": 5.17}, "charge": "0", "metals_about_the_vacant_site_in_the_perfect_film": "Ga2Zn", "atoms_within_4_Å_of_the_defect_or_described_below,_by_their_numbers_in_this_cell,_xyz_in_Å": "the vacant site: 0.00 0.00 0.00; Ga 17: -0.71 -1.16 -0.08; Zn 53: 1.60 -0.92 -0.27; Ga 4: -0.87 1.59 0.80; O 84: -1.91 0.05 0.76; O 103: 1.08 1.84 0.62; O 81: -1.48 -1.41 -1.81; O 119: 0.17 -0.80 2.96; O 75: 2.91 0.13 -1.12; O 146: -0.76 -3.01 0.45; O 80: -1.12 3.05 -0.34; Ga 1: -0.08 -1.44 -2.98; O 160: 1.47 -2.01 -2.22; Ga 26: 1.74 2.76 -0.89; O 130: 2.26 -2.35 1.10; O 100: -1.36 2.09 2.49; Ga 30: 2.24 1.74 2.11; Ga 23: 1.85 -1.39 2.70; O 151: 2.93 0.07 2.35; O 98: -2.12 1.56 -2.81; O 153: 0.98 2.70 -2.59; Zn 58: -0.64 0.86 3.82; Zn 64: -3.27 0.12 2.30", "atoms": [{"line": "O 1s of atom 84", "is": "the most changed O within 4 Å", "neighbours_(and_how_many_O_each_metal_has)": "Ga at 1.87 Å (4 O), Ga at 1.90 Å (3 O), Zn at 2.05 Å (4 O)", "from_the_defect_Å": 2.06, "in_the_perfect_film": "Ga at 1.82 Å (4 O), Ga at 1.93 Å (5 O), Zn at 1.97 Å (4 O)", "moved_from_there_Å": 0.99, "initial-state_shift_in_r²SCAN_eV": -0.14, "of_which_the_change_from_the_perfect_film_eV": 0.39, "shift_with_the_hole_eV": {"r²SCAN": -0.46, "LAK": -0.48, "HSE06": -0.5}}, {"line": "Zn 2p of atom 53", "is": "a metal with a share of the trapped electrons", "neighbours": "O at 1.88, 2.09 and 2.23 Å; nearest metal Ga at 2.34 Å", "from_the_defect_Å": 1.87, "in_the_perfect_film": "O at 1.90, 1.95, 1.98 and 2.09 Å; nearest metal Zn at 2.80 Å", "moved_from_there_Å": 0.12, "s_electrons_gained_in_r²SCAN": 0.12, "initial-state_shift_in_r²SCAN_eV": 0.38, "of_which_the_change_from_the_perfect_film_eV": 0.34, "shift_with_the_hole_eV": {"r²SCAN": -0.37, "LAK": -0.42, "HSE06": -0.5}}, {"line": "Ga 2p of atom 17", "is": "a metal with a share of the trapped electrons", "neighbours": "O at 1.90, 1.90 and 1.92 Å; nearest metal Zn at 2.34 Å", "from_the_defect_Å": 1.37, "in_the_perfect_film": "O at 1.80, 1.82, 1.84 and 1.89 Å; nearest metal Ga at 2.80 Å", "moved_from_there_Å": 0.62, "s_electrons_gained_in_r²SCAN": 0.12, "initial-state_shift_in_r²SCAN_eV": -0.48, "of_which_the_change_from_the_perfect_film_eV": -0.14, "shift_with_the_hole_eV": {"r²SCAN": -0.98, "LAK": -1.0, "HSE06": -1.07}}], "other_atoms_within_4_Å": {"columns": "the atom (and its neighbours), its distance from the defect in Å, its initial-state shift in r²SCAN, and the change in that from the perfect film, in eV", "rows": ["Ga 4 (4 O) 1.98 0.24 0.17", "O 103 (Ga3) 2.22 0.64 0.36", "O 81 (Ga2Zn) 2.73 -0.47 -0.26", "O 119 (GaZn2) 3.07 -0.59 -0.03", "O 75 (GaZn2) 3.12 -0.48 -0.13", "O 146 (Ga2Zn) 3.14 -0.25 -0.34", "O 80 (Ga2Zn) 3.26 0.19 0.06", "Ga 1 (4 O) 3.31 -0.23 -0.23", "O 160 (GaZn3) 3.33 -0.35 -0.36", "Ga 26 (4 O) 3.39 0.74 0.11", "O 130 (GaZn3) 3.44 0.24 -0.33", "O 100 (GaZn2) 3.52 -0.40 -0.27", "Ga 30 (4 O) 3.54 -0.11 0.11", "Ga 23 (4 O) 3.56 -0.18 -0.13", "O 151 (Ga2Zn) 3.76 -0.05 -0.10", "O 98 (GaZn2) 3.85 -0.54 -0.04", "O 153 (GaZn3) 3.87 0.57 -0.03", "Zn 58 (4 O) 3.96 -0.50 -0.08", "Zn 64 (4 O) 4.00 0.01 0.22"]}, "initial-state_shifts_in_r²SCAN_of_the_cell's_89_O": {"mean_change_from_the_perfect_film_of_the_13_within_4_Å_eV": -0.08, "greatest_eV": {"here": 1.12, "at_the_same_sites_in_the_perfect_film": 1.06}, "number_over_+0.8_eV": {"here": 2, "at_the_same_sites_in_the_perfect_film": 1}}, "mean_seconds_for_one_hole_on_16_vCPUs,_with_the_last_two_starting_from_r²SCAN's_orbitals": {"the start in PBEsol": 240, "r²SCAN": 293, "LAK": 308, "HSE06": 2561}, "run_times": ["r²SCAN ground state, with core levels and field gradients, in VASP, 2 runs (161 to 162 atoms): 529 to 662 s each on 16 vCPUs (AMD EPYC).", "single points with a core hole in r²SCAN, then LAK, then HSE06, in VASP, 3 runs (161 atoms): 2,093 to 4,302 s each on 16 vCPUs (AMD EPYC, Intel Xeon).", "LAK ground state, with core levels and field gradients, in VASP (161 atoms): 1,012 s on 16 vCPUs (AMD EPYC).", "HSE06 ground state, with core levels and field gradients, in VASP (161 atoms): 3,795 s on 16 vCPUs (AMD EPYC)."]}